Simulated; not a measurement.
{"formula": "NaCu2H3S2O10", "space_group": "C2/m", "property": "effective masses", "method": {"name": "r²SCAN without spin–orbit coupling or phonons, as the bare bands' conductivity masses, averaged over each edge's carriers at 300 K", "program": "The DFT code and BoltzTraP2 26.3.1"}, "notes": ["A carrier's mass is the harmonic mean over directions.", "The distance to the next band is the least at one k-point, among the states within 0.1 eV of the edge.", "The moments are held in their order, which a real crystal may have lost at 300 K. Another order, even of nearly the same energy, can halve or double a heavy mass.", "Values are capped at 50 mₑ. A heavier mass is only rough, and the interpolation's noise can make it far too light.", "Coordinates of k are in the reciprocal axes of the conventional cell.", "The remaining notes are on the crystal's structure and ground state.", "r²SCAN can choose the wrong magnetic order, or give one to a crystal that really has none."], "caution": "Some of these results are doubtful; see the notes after them.", "values": {"electron_mass_mₑ": 27, "electron_masses_by_direction_mₑ": {"along b": 11, "at 7° from a": "over 50", "at 7° from the normal to the ab plane": "over 50"}, "electron_density_of_states_mass_mₑ": 19, "effective_density_of_conduction_states_at_300_K_per_cm3": 2.1e+21, "conduction_bottom_at": "zone-boundary point k = (0.5, 0.5, 0)", "distance_to_the_next_conduction_band_of_its_spin_eV": 3.49, "hole_mass_mₑ": 9.7, "hole_masses_by_direction_mₑ": {"along b": 6.0, "at 6° from a": 7.9, "at 6° from the normal to the ab plane": "over 50"}, "hole_density_of_states_mass_mₑ": 9.1, "effective_density_of_valence_states_at_300_K_per_cm3": 6.9e+20, "valence_top_at": "zone-boundary point k = (0, 0, 0.5)", "distance_to_the_next_valence_band_of_its_spin_eV": 0.29}, "structure": {"cell": {"a": 8.823, "b": 6.148, "c": 7.558, "beta": 119.63}, "sites": [["Na", "2a", 0, 0, 0], ["Cu", "4f", 0.25, 0.25, 0.5], ["H", "2c", 0, 0, 0.5], ["H", "4i", 0.208, 0, 0.7226], ["S", "4i", 0.4101, 0, 0.1961], ["O", "4i", 0.1557, 0, 0.5732], ["O", "4i", 0.2871, 0, 0.9788], ["O", "4i", 0.3127, 0, 0.309], ["O", "8j", 0.0228, 0.301, 0.2506]], "relaxed_in": "r²SCAN", "starting_structure": "a calculated one from the Materials Project"}, "ground_state": {"method": "r²SCAN", "program": "dft", "energy_above_hull_meV_per_atom": 0, "magnetic_order": "antiferromagnetic"}, "notes_on_the_results": {"notes": ["Electrons, whose edge lies at the zone-boundary point k = (0.5, 0.5, 0): 11.2 mₑ along b, 52 at 7° from a and 370 at 7° from the normal to the ab plane, with a harmonic mean of 27.0. Their density-of-states mass, with all bands and valleys, is 19.3 mₑ. At the edge's own wavevector, the next band of its spin lies 5.35 eV higher. Among the states within 0.1 eV of the edge, that vertical distance falls to about 3.49 eV.", "Holes, whose edge lies at the zone-boundary point k = (0, 0, 0.5): 5.95 mₑ along b, 7.91 at 6° from a and 66 at 6° from the normal to the ab plane, with a harmonic mean of 9.69. Their density-of-states mass, with all bands and valleys, is 9.11 mₑ. At the edge's own wavevector, the next band of its spin lies 0.46 eV lower. Among the states within 0.1 eV of the edge, that vertical distance falls to about 0.29 eV.", "The gap of these bands, 1.51 eV, is well under HSE06's, 4.21, but HSE06 can overstate the gaps of such compounds, so either may be the nearer.", "The remaining notes are on the crystal's structure and ground state.", "Without a U, the gap in r²SCAN of a compound with moments on an open d shell can be several times too narrow."], "on_the_method": {"known_error": "We have no test on magnets or on bands as narrow as its electrons' and holes', whose masses depend strongly on the functional, and whose real carriers often hop as small polarons."}}, "run_times": {"this_property": ["r²SCAN single point with band energies, 4 runs (18 atoms, 245 k-points, spin-polarised): from 35 s (bands at 320 k-points) to 40 s (bands at 152 k-points) on 16 vCPUs (Intel Xeon), summing to 2.5 min.", "BoltzTraP2, band interpolation and Boltzmann transport (18 atoms, 6 bands, 426 irreducible k-points): 5 s on 4 vCPUs (Intel Xeon).", "Together these used 40 vCPU-minutes."]}}